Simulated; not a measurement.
{"formula": "CuTe", "space_group": "Pmmn", "property": "relaxed structure and ground state", "method": {"name": "BEEF-vdW", "program": "VASP 6.6.1", "in_general": "The crystal is relaxed with density functional theory in VASP, a plane-wave PAW code, using BEEF-vdW, a nonlocal van der Waals functional that was trained on molecules, solids and surfaces, with spin. DFT starts from a learned potential's guess (PET-MAD or PET-OMat) where that lies near the starting structure, and from the starting structure too where the guess goes far. A few collinear magnetic orders are tried wherever a moment survives, and the relaxation keeps the starting symmetry unless such an order lowers it. All this is at 0 K, for perfectly ordered crystals, without zero-point energy, spin–orbit coupling or a Hubbard U. VASP gives the energies, forces and stresses, and our own optimiser moves the atoms and the cell, with the stress corrected for the finite cutoff."}, "structure": {"origin_choice": 2, "cell": {"a": 3.269, "b": 4.074, "c": 7.389}, "sites": [["Cu", "2a", 0.25, 0.25, 0.0379], ["Te", "2b", 0.25, 0.75, 0.2645]], "relaxed_in": "BEEF-vdW", "starting_structure": "a measured one from the Crystallography Open Database", "before_relaxation": {"space_group": "Pmmn", "origin_choice": 2, "cell": {"a": 3.155, "b": 4.092, "c": 6.956}, "sites": [["Cu", "2a", 0.25, 0.25, 0.0473], ["Te", "2b", 0.25, 0.75, 0.2787]]}}, "values": {"volume_Å3_per_atom": 24.6, "density_g_per_cm3": 6.45, "formation_energy_eV_per_atom": -0.055, "band_gap_eV": 0.0, "magnetic_order": "none"}, "measured": ["Measured at an unlisted temperature: a = 3.155 Å, b = 4.092 Å and c = 6.956 Å (Pertlik, Mineralogy and Petrology 71, 149, 2001; COD 1526237). The relaxed volume is 9.6% larger. In the measured cell, the relaxed fractional coordinates put every atom within 0.10 Å of its measured place."], "notes_on_the_results": {"notes": ["Relaxed CuTe: space group Pmmn, 4 atoms in the primitive cell, 24.60 Å³ per atom, 6.45 g/cm³", "Neighbours: Cu has 4 Te (2 at 2.64 and 2 at 2.77 Å) and 6 Cu (4 at 2.67 and 2 at 3.27 Å). Te has 4 Cu (2 at 2.64 and 2 at 2.77 Å).", "The strongest bonds, judged by their lengths, form layers, and the shortest contact between those is Te–Te at 4.35 Å.", "Formation energy: −0.055 eV per atom, from fcc Cu (space group Fm-3m) and trigonal Te (space group P3_121).", "Magnetism: no moments. No lower state came from starting with parallel spins.", "Band gap (BEEF-vdW): none, so it is a metal. The density of states at the Fermi level, averaged over about 0.1 eV, is 0.41 per eV per atom."]}, "run_times": {"this_calculation": ["VASP, BEEF-vdW single point, 3 runs (4 atoms, light settings): from 16 s (48 k-points, spin-polarised) to 35 s (252 k-points, spin-polarised) on 16 vCPUs (AMD EPYC), summing to 79 s.", "The learned potential PET-OMat, finite-difference Hessian to precondition DFT's relaxation, 2 runs (4 atoms): 8 to 12 s each on 4 vCPUs (AMD EPYC).", "VASP, BEEF-vdW relaxation, 2 runs (4 atoms): 3.5 min (210 k-points, 9 steps) and 5.1 min (1,080 k-points, 5 steps) on 16 vCPUs (Intel Xeon).", "VASP, BEEF-vdW single point with band energies (4 atoms, 432 k-points, bands at 210 k-points): 55 s on 16 vCPUs (Intel Xeon).", "Together these used 2.9 vCPU-hours."]}}